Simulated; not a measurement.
{"formula": "Li2Sr3Tl", "space_group": "P-3m1", "property": "relaxed structure and formation energy", "method": {"name": "r²SCAN", "program": "our DFT code", "known_error": "On alloys and other crystals with few anions or none in our tests, it missed measured formation enthalpies by 0.05 eV per atom and volumes by 1.5% on average. Its competing phases and elements may have used any of our builds. Put on one zero, their energies agreed within 0.13 meV per atom in nine of ten, but about one magnetic run in fifty ended in another state."}, "notes": ["A learned potential took the relaxation's first steps, and DFT finished it. No distortion of lower symmetry was looked for, except any that an order of spins or orbitals brings, so the crystal may be unstable against one.", "The values with spin–orbit coupling rest on a further run, with no atom moved. All the others leave it out. In our tests on six compounds, our DFT code and VASP differed by 0.01 eV per atom on average in the coupling's effect on the formation energy.", "The hull is built from a list of measured and predicted phases of these elements, in the same method. Most of those were relaxed by a learned potential and then loosely by DFT, which in a few left the potential's cell as it was.", "Without spin–orbit coupling, which lowers free atoms of Tl, Pb, Bi and Po, the cohesive energy is too high.", "The states at the Fermi level are averaged over about 0.1 eV.", "A label such as Li1 counts that element's sites, in the structure's order.", "The formation energy is relative to bcc Li, fcc Sr (ferromagnetic in r²SCAN, unlike the real metal; the moments lower that metal by about 8 meV per Sr atom) and hcp Tl.", "Our list of phases has no other structure of this formula, so none was compared."], "structure": {"cell": {"a": 5.848, "c": 14.401}, "sites": [["Li", "1a", 0, 0, 0], ["Li", "1b", 0, 0, 0.5], ["Li", "2d", "1/3", "2/3", 0.1703], ["Sr", "2c", 0, 0, 0.2598], ["Sr", "2d", "1/3", "2/3", 0.4184], ["Sr", "2d", "1/3", "2/3", 0.9077], ["Tl", "2d", "1/3", "2/3", 0.6646]], "relaxed_in": "r²SCAN", "before_relaxation": {"source": "a calculated one from the Alexandria database", "space_group": "P-3m1", "cell": {"a": 5.867, "c": 14.268}, "sites": [["Li", "1a", 0, 0, 0], ["Li", "1b", 0, 0, 0.5], ["Li", "2d", "1/3", "2/3", 0.1691], ["Sr", "2c", 0, 0, 0.2563], ["Sr", "2d", "1/3", "2/3", 0.4175], ["Sr", "2d", "1/3", "2/3", 0.9105], ["Tl", "2d", "1/3", "2/3", 0.6655]]}}, "values": {"formation_energy_eV_per_atom": -0.199, "energy_above_hull_meV_per_atom": 21, "cohesive_energy_eV_per_atom": 1.97, "band_gap_eV": 0.0, "states_at_fermi_level_per_eV_per_atom": 0.72, "unenhanced_sommerfeld_coefficient_mJ_per_K2_per_mol_of_atoms": 1.69, "density_g_per_cm3": 3.75, "volume_Å3_per_atom": 35.54, "magnetic_order": "none", "formation_energy_with_spin_orbit_eV_per_atom": -0.219, "band_gap_with_spin_orbit_eV": 0.0, "states_at_fermi_level_with_spin_orbit_per_eV_per_atom": 0.74, "dimensions_of_bonding": 3, "is_polar": false, "nearest_neighbours_Å": {"Li–Sr": 3.46, "Sr–Tl": 3.5}, "neighbours": {"Li1": "8 Sr (6 at 3.63 and 2 at 3.74 Å)", "Li2": "8 Sr (2 at 3.46 and 6 at 3.57 Å) [cube]", "Li3": "8 Sr at 3.56 to 3.78 Å", "Sr1": "5 Li (1 at 3.46, 3 at 3.61 and 1 at 3.74 Å), 3 Tl at 3.55 Å and 6 Sr (3 at 4.08 and 3 at 4.15 Å)", "Sr2": "4 Tl (1 at 3.55 and 3 at 3.58 Å), 4 Li at 3.57 Å and 6 Sr (3 at 4.08 and 3 at 4.11 Å)", "Sr3": "1 Tl at 3.50 Å, 7 Li (3 at 3.56, 3 at 3.63 and 1 at 3.78 Å) and 3 Sr at 4.15 Å", "Tl": "8 Sr (1 at 3.50, 4 at 3.55 and 3 at 3.58 Å) [cube]"}, "lowest_mixture_of_other_formulas": [{"formula": "Sr28Tl11", "space_group": "Imm2", "share_of_atoms": 0.591, "formation_energy_eV_per_atom": -0.367, "structure_is_by_analogy": true}, {"formula": "Li23Sr6", "space_group": "Fm-3m", "share_of_atoms": 0.366, "formation_energy_eV_per_atom": -0.008, "structure_is_from": "the Materials Project"}, {"formula": "Li", "share_of_atoms": 0.043}], "energy_above_that_mixture_meV_per_atom": 21}, "notes_on_the_results": {"notes": ["The relaxed crystal is itself among the listed phases, one from Alexandria.", "Weak moments appear on a coarse mesh of k-points, but not on the finest."]}, "run_times": {"relaxation_and_ground_state": ["The learned potential PET-MAD, first guess at the structure, which DFT may not use (12 atoms): 10 s on 4 vCPUs (AMD EPYC).", "Our DFT code, r²SCAN single point, 8 runs (12 atoms): from 13 s (72 k-points, light settings) to 78 s (72 k-points, spin-polarised, light settings) on 4 vCPUs (Intel Xeon), summing to 6.2 min.", "Our DFT code, r²SCAN single point, 6 runs (24 atoms, 36 k-points, spin-polarised, light settings): 16 to 51 s each on 16 vCPUs (Intel Xeon), summing to 2.7 min.", "Our DFT code, r²SCAN relaxation, 4 runs (12 atoms): from 10 s (243 k-points, 3 steps) to 46 s (243 k-points, spin-polarised, 3 steps) on 16 vCPUs (Intel Xeon), summing to 2.1 min.", "Our DFT code, r²SCAN single point with band energies (12 atoms, 144 k-points, bands at 99 k-points): 16 s on 16 vCPUs (Intel Xeon).", "Our DFT code, r²SCAN single point with density of states (12 atoms, 50 k-points, 400-point k-mesh for the density of states): 8 s on 16 vCPUs (Intel Xeon).", "Our DFT code, r²SCAN+SOC single point with density of states (12 atoms, 50 k-points, 400-point k-mesh for the density of states): 26 s on 16 vCPUs (Intel Xeon).", "Together these used 1.9 vCPU-hours."]}}